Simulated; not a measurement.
{"series": "Exchange of hydroxide, oxide or water for C₂H₄O₂, to give Ti(IV) with 1 × acetate, at a net charge of q", "what_changes": "the net charge q, by protons", "about": "These values are gathered from the members' own records, and the series may have further members that aren't given here. A pair of members is compared in the methods that have both. The methods disagree on it if two put it in opposite orders, each by more than any stated margin, and it's otherwise too close to tell if one is within that margin. Signs are counted likewise. A percentage is null where the mean size is within the margin. Agreement between methods doesn't show that they're right.", "quantities": [{"quantity": "log₁₀ K of exchange, with 12 outer waters", "methods_and_checks": ["Single points in def2-TZVPD and SMD water, with any CCSD(T) in a local approximation (DLPNO) and near its basis limit, on B3LYP-D4's structures and vibrations of the lowest forms that a learned potential proposed, at 25 °C. Any CCSD(T) has ωB97M-V's outer waters. All methods share their arrangements, which scatter by about 6 kJ/mol a solute, so small differences between members may be chance. We found too few measured constants of this sort to check it. As a rough guide, this is the check of our binding constants. Against 553 binding constants that were measured, or follow from measured constants, ωB97M-V's values with 12 outer waters were 2.5 powers of ten off on average (50% of their mean size), with a mean error of +1.8.", "The local approximation can err more for a metal's oxo ions than for other species. On seven such reactions it was within 0.04 eV of canonical CCSD(T) for four, and off by 1.0, 2.2 and 2.3 powers of ten for the rest, the last being for HMnO₄'s pKa with no outer waters, which it puts at −2.0 against the canonical −4.3 (about 50% off)."], "members": [{"member": "q = +2", "note": "[TiO(H₂O)₅]²⁺ + C₂H₄O₂ ⇌ [TiO(C₂H₄O₂)(H₂O)₄]²⁺ + H₂O.", "ωB97M-V": -0.6, "PBE0-D3(BJ)": -0.8, "r²SCAN-D4": 0.1, "CCSD(T)": -1.3}, {"member": "q = 0", "note": "[Ti(OH)₄(H₂O)₂] + C₂H₄O₂ ⇌ [Ti(C₂H₃O₂)(OH)₃(H₂O)] + 2 H₂O.", "ωB97M-V": 6.0, "PBE0-D3(BJ)": 6.3, "r²SCAN-D4": 5.0, "CCSD(T)": 6.8}, {"member": "q = −2", "note": "[TiO(OH)₄]²⁻ + C₂H₄O₂ ⇌ [TiO(C₂H₃O₂)(OH)₃(H₂O)]²⁻.", "ωB97M-V": 4.8, "PBE0-D3(BJ)": 4.5, "r²SCAN-D4": 5.2, "CCSD(T)": 5.3}], "agreement": {"margin": 0.5, "all methods": {"on_each_member's_sign": {"agree": 2, "disagree": 0, "too_close_to_tell": 1}, "on_each_pair's_order": {"agree": 2, "disagree": 0, "too_close_to_tell": 1}}, "PBE0-D3(BJ) against ωB97M-V": {"on_each_member's_sign": {"agree": 3, "disagree": 0}, "on_each_pair's_order": {"agree": 3, "disagree": 0}, "mean_difference": -0.0667, "mean_absolute_difference_as_percent_of_the_mean_size": 7.0, "mean_absolute_difference_in_changes_between_members_as_percent_of_their_mean_size": 9.1}, "r²SCAN-D4 against ωB97M-V": {"on_each_member's_sign": {"agree": 2, "disagree": 0, "too_close_to_tell": 1}, "on_each_pair's_order": {"agree": 2, "disagree": 0, "too_close_to_tell": 1}, "mean_difference": 0.0333, "mean_absolute_difference_as_percent_of_the_mean_size": 18.4, "mean_absolute_difference_in_changes_between_members_as_percent_of_their_mean_size": 25.8}, "CCSD(T) against ωB97M-V": {"on_each_member's_sign": {"agree": 3, "disagree": 0}, "on_each_pair's_order": {"agree": 3, "disagree": 0}, "mean_difference": 0.2, "mean_absolute_difference_as_percent_of_the_mean_size": 17.5, "mean_absolute_difference_in_changes_between_members_as_percent_of_their_mean_size": 22.7}}}, {"quantity": "log₁₀ K of exchange, with no outer waters", "methods_and_checks": ["Single points in def2-TZVPD and SMD water, with any CCSD(T) in a local approximation (DLPNO) and near its basis limit, on B3LYP-D4's structures and vibrations of the lowest forms that a learned potential proposed, at 25 °C. Each species' form was chosen by ωB97M-V, allowing for outer waters, and so needn't be its lowest without them, or in another method. We found too few measured constants of this sort to check it. As a rough guide, this is the check of our binding constants. Against 553 binding constants that were measured, or follow from measured constants, ωB97M-V's values with no outer waters were 9.3 powers of ten off on average (185% of their mean size), with a mean error of +9.3.", "The local approximation can err more for a metal's oxo ions than for other species. On seven such reactions it was within 0.04 eV of canonical CCSD(T) for four, and off by 1.0, 2.2 and 2.3 powers of ten for the rest, the last being for HMnO₄'s pKa with no outer waters, which it puts at −2.0 against the canonical −4.3 (about 50% off)."], "members": [{"member": "q = +2", "note": "[TiO(H₂O)₅]²⁺ + C₂H₄O₂ ⇌ [TiO(C₂H₄O₂)(H₂O)₄]²⁺ + H₂O.", "ωB97M-V": -2.8, "PBE0-D3(BJ)": -2.7, "r²SCAN-D4": -2.7, "LC-ωPBE-D3(BJ)": -2.8, "CCSD(T)": -3.5}, {"member": "q = 0", "note": "[Ti(OH)₄(H₂O)₂] + C₂H₄O₂ ⇌ [Ti(C₂H₃O₂)(OH)₃(H₂O)] + 2 H₂O.", "ωB97M-V": 6.1, "PBE0-D3(BJ)": 6.3, "r²SCAN-D4": 6.0, "LC-ωPBE-D3(BJ)": 6.9, "CCSD(T)": 6.9}, {"member": "q = −2", "note": "[TiO(OH)₄]²⁻ + C₂H₄O₂ ⇌ [TiO(C₂H₃O₂)(OH)₃(H₂O)]²⁻.", "ωB97M-V": 4.8, "PBE0-D3(BJ)": 5.1, "r²SCAN-D4": 6.2, "LC-ωPBE-D3(BJ)": 4.7, "CCSD(T)": 5.3}], "agreement": {"margin": 0.5, "all methods": {"on_each_member's_sign": {"agree": 3, "disagree": 0}, "on_each_pair's_order": {"agree": 2, "disagree": 0, "too_close_to_tell": 1}}, "PBE0-D3(BJ) against ωB97M-V": {"on_each_member's_sign": {"agree": 3, "disagree": 0}, "on_each_pair's_order": {"agree": 3, "disagree": 0}, "mean_difference": 0.2, "mean_absolute_difference_as_percent_of_the_mean_size": 4.4, "mean_absolute_difference_in_changes_between_members_as_percent_of_their_mean_size": 2.2}, "r²SCAN-D4 against ωB97M-V": {"on_each_member's_sign": {"agree": 3, "disagree": 0}, "on_each_pair's_order": {"agree": 2, "disagree": 0, "too_close_to_tell": 1}, "mean_difference": 0.467, "mean_absolute_difference_as_percent_of_the_mean_size": 11.7, "mean_absolute_difference_in_changes_between_members_as_percent_of_their_mean_size": 16.9}, "LC-ωPBE-D3(BJ) against ωB97M-V": {"on_each_member's_sign": {"agree": 3, "disagree": 0}, "on_each_pair's_order": {"agree": 3, "disagree": 0}, "mean_difference": 0.233, "mean_absolute_difference_as_percent_of_the_mean_size": 6.6, "mean_absolute_difference_in_changes_between_members_as_percent_of_their_mean_size": 10.1}, "CCSD(T) against ωB97M-V": {"on_each_member's_sign": {"agree": 3, "disagree": 0}, "on_each_pair's_order": {"agree": 3, "disagree": 0}, "mean_difference": 0.2, "mean_absolute_difference_as_percent_of_the_mean_size": 14.6, "mean_absolute_difference_in_changes_between_members_as_percent_of_their_mean_size": 16.9}}}, {"quantity": "the product's shortest bond from the centre to that ligand, in Å", "methods_and_checks": ["B3LYP-D4 in C-PCM water, with no outer waters. Each species' form was chosen by ωB97M-V, allowing for outer waters, and so needn't be its lowest without them, or in another method."], "members": [{"member": "q = +2", "note": "In [TiO(C₂H₄O₂)(H₂O)₄]²⁺.", "B3LYP-D4": 2.427}, {"member": "q = 0", "note": "In [Ti(C₂H₃O₂)(OH)₃(H₂O)].", "B3LYP-D4": 2.111}, {"member": "q = −2", "note": "In [TiO(C₂H₃O₂)(OH)₃(H₂O)]²⁻.", "B3LYP-D4": 2.489}]}]}